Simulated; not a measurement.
{"formula": "Cu2HgSnSe4", "space_group": "Pmn2_1", "property": "electronic permittivity and Born charges", "method": {"name": "HSE06 perturbation theory, with the ions held, on the structure from r²SCAN+rVV10", "program": "dft", "known_error": "In our tests of HSE06 on 19 crystals without moments, the electronic permittivity was typically 2% from the measured one, and at worst 35% too low."}, "notes": ["HSE06, or a U, can also open a gap in a crystal that is really a metal, and an insulator's response then doesn't apply to it.", "The structure's stability wasn't tested in HSE06.", "The remaining notes are on the crystal's structure and ground state.", "The ground state's two gaps alone don't show whether spin–orbit coupling has inverted the bands.", "r²SCAN+rVV10 puts Cu's and Ag's filled d levels too high, so such a compound's gap is typically 0.6 to 1.1 eV too narrow, and can close."], "caution": "Some of these results are doubtful; see the notes after them.", "values": {"electronic_permittivity": null, "refractive_index": null, "principal_refractive_indices": null, "birefringence": null, "reflectance_below_the_gap": null, "electronic_polarisability_Å3_per_formula_unit": null, "electronic_permittivity_tensor": null, "born_charges_e": null}, "structure": {"cell": {"a": 8.212, "b": 7.027, "c": 6.734}, "sites": [["Cu", "4b", 0.2496, 0.1656, 0], ["Hg", "2a", 0, 0.3434, 0.4963], ["Sn", "2a", 0, 0.6696, 0.0016], ["Se", "2a", 0, 0.3152, 0.1011], ["Se", "2a", 0, 0.7033, 0.6192], ["Se", "4b", 0.2453, 0.8516, 0.1437]], "relaxed_in": "r²SCAN+rVV10", "starting_structure": "a calculated one from the Open Quantum Materials Database"}, "ground_state": {"method": "r²SCAN+rVV10", "program": "dft", "energy_above_hull_meV_per_atom": 12, "magnetic_order": "none"}, "notes_on_the_results": {"notes": ["The numbers that follow are only as calculated, and are too unsure to count as results. The response to a field didn't converge with the k-points of our usual mesh, and no finer one was run.", "Electronic permittivity ε∞, with the ions held: 9.18 along a, 10.50 along b and 9.91 along c, with a mean of 9.86. Well below the gap and above the vibrations, the mean gives a refractive index of 3.140, and the birefringence is 0.211.", "Born charges in e, as means over directions: Cu +1.06, Hg +2.85, Sn +2.76 (principal values +2.34, +2.87 and +3.06), Se1 −1.90 (principal values −2.82, −1.79 and −1.08), Se2 −1.90 (principal values −2.86, −1.73 and −1.11), Se3 −1.96 (principal values −2.82, −1.69 and −1.38).", "The crystal has no gap in r²SCAN+rVV10, and a separate run found one of 0.34 eV in HSE06. Band gap in HSE06, with spin–orbit coupling: 0.27 eV, against 0.34 eV without it.", "Where the gap without exact exchange is narrow or closed, as it is here, HSE06's electronic permittivity can be far off.", "The remaining notes are on the crystal's structure and ground state.", "Another structure of this formula, a measured one (COD 1531986) in space group I-42m, lies 6 meV per atom below the crystal."]}, "run_times": {"this_property": ["HSE06 single point (16 atoms, 24 k-points): 36 s on 16 vCPUs (Intel Xeon).", "HSE06 DFPT permittivity and Born charges with their ground state (16 atoms, 24 k-points): 23 min on 32 vCPUs (Intel Xeon).", "Together these used 12 vCPU-hours."]}}